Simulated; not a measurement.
{"formula": "Pt", "space_group": "Fm-3m", "property": "sound speeds, the Debye temperature, and rough estimates of the thermal conductivity", "method": {"name": "Christoffel's equation for sound, starting from the crystal as relaxed in r²SCAN", "program": "dft", "run_in": "r²SCAN", "by_quantity": ["Debye temperature, longitudinal speed of sound, transverse speed of sound: r²SCAN, from the elastic constants"], "in_general": "The elastic constants, from strained cells in the ground state's own method, give the speeds and the Debye temperature. Cahill's model gives the conductivity of a glass, and Slack's formula a rough one for the crystal, with no scattering calculated and the anharmonicity guessed from Poisson's ratio. In our test on 51 measured crystals, with r²SCAN's elastic constants, Slack's was typically off by a factor of 2.6, either way. The ground state's own program gives the stresses. Our own scripts fit the elastic constants to them, and apply the published formulas."}, "structure": {"cell": {"a": 3.94}, "sites": [["Pt", "4a", 0, 0, 0]], "relaxed_in": "r²SCAN", "starting_structure": "a measured one from the Crystallography Open Database"}, "values": {"longitudinal_sound_speed_of_a_polycrystal_in_km/s": 4.0, "shear_sound_speed_of_a_polycrystal_in_km/s": 1.54, "Debye_mean_of_the_sound_speeds_in_km/s": 1.75, "highest_sound_speed_in_any_direction_in_km/s": 4.04, "lowest_sound_speed_in_any_direction_in_km/s": 1.44, "acoustic_impedance_of_a_polycrystal_in_MRayl": 84.8, "Debye_temperature_from_the_elastic_constants_in_K": 210, "least_lattice_thermal_conductivity_at_300_K_by_Cahill's_model_in_W/(m_K)": 0.6, "lattice_thermal_conductivity_at_300_K_by_Slack's_formula_in_W/(m_K)": null}, "notes_on_the_results": {"notes": ["Sound, from the elastic constants by the DFT code's r²SCAN: in a polycrystal 4.00 km/s lengthwise and 1.54 in shear, from a bulk modulus of 272 GPa, a shear modulus of 50.3 GPa and a density of 21.19 g/cm³. Its acoustic impedance is 84.8 MRayl.", "The three waves' speeds in km/s are 3.95, 1.61 and 1.61 along a. Over all directions they range from 1.44 to 4.04.", "Debye temperature: 210 K, from a mean speed of 1.75 km/s, which is over the single crystal's directions and weights the slowest waves most.", "Cahill's model gives 0.60 W/(m K) at 300 K for the conductivity that its lattice would have as a glass, which is roughly the least that it could have.", "In r²SCAN it is a metal, whose electrons carry and scatter heat, so Slack's estimate is left out."]}, "run_times": {"this_calculation": ["r²SCAN relaxation in a fixed cell for the elastic constants, 2 runs (1 atom, 29×29×29 k-mesh, 1 step): 14 s each on 16 vCPUs (AMD EPYC)."]}}